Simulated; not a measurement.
{"film": "amorphous InGaZnO₄", "defect": "one added O", "series": "Added O atoms in amorphous InGaZnO₄, from site to site", "method": "Plane-wave PAW DFT in our DFT code, at the one k-point (¼, ¼, ¼) and at the film's own fixed lattice. r²SCAN found the structures, with the middle of a smooth cutoff at 330 eV in the searches and then at 540 eV. HSE06, DD-PBE0 and HISS are single points at those structures, at 510 eV. DD-PBE0 has 1/ε∞ = 0.276 of exact exchange, by the film's calculated ε∞, and HISS is a double range-separated hybrid. An even number of electrons was relaxed without spin, and then tested for a lower magnetic state in r²SCAN, but in the hybrids only at a peroxide's saddles with a narrow gap. \"HSE06, relaxed\" is no single point, but has each structure converged again in HSE06. At each charge DFT relaxed starting structures about the site. Where a first round of those gave a form of the wanted sort, with an even number of electrons, a learned potential proposed more. The lowest form of that sort was taken, which needn't be the lowest in the cell. Where hops were searched, it then settled, step by step, into any lower minimum that it reaches with its charge kept, either over less than 0.2 eV or, if that minimum is no hop away, by a way no higher than its lowest hop. The film wasn't annealed about it. At −2 the added O is an oxide ion like the rest, and is taken to be the one that is left over when all O are matched to the perfect film's sites by the least movement. At 0 two O are bonded, as a peroxide. The first starts lay within about 3.5 Å of the chosen O, and were followed wherever they relaxed to. The charge −1, which has one hole within 4.2 Å of the added O, was searched from their forms. A single hole counts as trapped if two atoms have at least 0.45 of its spin in r²SCAN, by Hirshfeld's moments. r²SCAN tends to spread a hole, and to distort the film too little about it. It may find none where a hybrid would, and the hybrids' single points may bind one too weakly. That, or a missed form, would make the correlation energy U too low. So a hole was also relaxed in HSE06 directly, with the metals pushed back from one O near the defect, and the spin set there. It began from r²SCAN's lowest minimum, or from the form with no hole, and r²SCAN's starts may include its result. In \"HSE06, relaxed\", levels and comparisons between sites take the lower of the two forms, unless that hole went over 4.2 Å away. Where it's over 0.1 eV the lower, those comparisons leave out the other methods' values that involve this charge, as a film's means always do. They leave out those values in every method where HSE06's hole didn't stay at the defect, and r²SCAN's lies over 0.2 eV above one that spread or went elsewhere. A formation energy has the Fermi level at the same method's conduction edge, counts O from ½O₂ at rest, and has Kumagai and Oba's correction for a charge's images. A level (q/q′) is the Fermi level at which those charges' lowest forms tie. Unless they say otherwise, levels are counted from the same method's conduction edge in the perfect cell, with its atoms at rest, so a positive one is in the band. The valence edge is that cell's highest filled level, and a level under it means that the holes would rather be in the band. Two charges' forms may lie at different places, and what is calculated from both then includes the energy of that move. The edges are from a 2×2×2 mesh through Γ. Electrons that spread over more than a quarter of the atoms are the band's, and give no value. Atoms' charges and spins, lengths and harmonic wavenumbers are r²SCAN's, the last with all but the defect's own atoms held. A free energy adds the ideal gases, those atoms' modes and an O₂'s spin states, less the chosen O's three modes for each O of the film that those atoms include or replace, and no other change in the film's vibrations or edges. To see whether the glass itself had relaxed, each of r²SCAN's forms was undone and relaxed, which can miss a gain. A form one hop away wasn't, and may include one. It's the end of a hop that was recorded, and others may end lower. In, Ga and Zn count as bonded to O, F or N within 2.65, 2.35 and 2.5 Å, and to Cl within 0.35 more. Two anions are bonded within 2.1 Å, or 2.3 with Cl. A metal's count of O leaves out an added O₂. Its bond to O is broken or made if it passes that length by 0.15 Å on both sides. Coordinates are in Å from the middle of the defect's anions, or from the O that has most of a lone hole, as are a form's distances to the chosen site and to other forms. The film's change leaves out any atom that is added or taken out, with its bonds.", "film's_making": "The film is modelled by 8 cubic, periodic and stoichiometric cells of 168 atoms, with no surface and no hydrogen of their own. A learned potential cooled each from a melt, at 10 K/ps from 1,900 to 700 K, at no pressure. r²SCAN relaxed the cells to zero pressure, though a cube keeps a shear stress of about 1 GPa, and aged them: it put a vacancy (neutral, and +2) or a proton at each O, or a hydride beside each metal atom, relaxed, undid that and relaxed again, and kept any form that was over 0.04 eV lower with no O–O or metal–metal bond. A wider search can still find lower ones. A sputtered or ALD film isn't made so, and its structure may differ.", "known_errors": "At 30 sites of ten such defects in three compositions, r²SCAN's search was repeated with up to twice the starts and other random shakes. Of their 55 forms, 51 kept their energy within 0.05 eV. The other four differed by 0.3 to 0.5 eV (20 to 35% of r²SCAN's mean gap), two each way, so a search can miss a lower form. In cells four times as large, relaxed again in r²SCAN at the lower cutoff and with no new search, 55 formation energies moved by 0.13 eV, and 39 levels by 0.12 (root mean squares; both about 9% of that gap). Those of charged added O, of two holes and of two trapped electrons moved by up to 0.5. At the same structures, 16 r²SCAN levels differed in VASP by 0.04 eV, and 47 formation energies by 0.08 (root mean squares; 3 and 6% of that gap). From each method's conduction edge, 27 two-electron levels of added O, and of N, F or Cl in an O's place, lay on average 0.60 eV higher in r²SCAN than in the RPA with G₀W₀'s edge, and 0.42 higher in HSE06 (20 and 14% of G₀W₀'s gap). DD-PBE0's and HISS's differed from the RPA's by 2 and 4% of it (root mean squares).", "lab_check": "No energy or level of this defect in an amorphous film was compared with a measurement, so those and their trends with composition are unchecked. We found no sound measured energy of a peroxide of In, Ga or Zn. In crystals, the enthalpies of making Li₂O₂, SrO₂ and BaO₂ from their metals' oxides and O₂ were compared with measured ones, at 298 K and with r²SCAN's harmonic modes. HSE06's were too high by 0.29 eV for each added O (a root mean square; 49% of their size), which misses our bar of 0.2 eV, DD-PBE0's by 49%, HISS's by 41% and r²SCAN's by 27%. HSE06's changes between metals were off by 17% of the measured changes, within our bar of 50%. HSE06's gap of amorphous InGaZnO₄ is 21% under measured ones, and DD-PBE0's and HISS's are 8 to 9% over.", "cell": {"atoms": "In24 Ga24 Zn24 O96", "side_Å": 12.93, "film's_density_g/cm³": 5.84}, "site": "cell 2, site 136, an O that was chosen at random, apart from its cell's others", "cell's_gap_eV": {"r²SCAN": 1.43, "HSE06": 2.58, "DD-PBE0": 3.53, "HISS": 3.49, "HSE06, relaxed": 2.64}, "calculated_static_permittivity_in_the_correction": 13.1, "charges": [{"charge": "0", "starting_structures": "48", "it_is": "a peroxide ion", "bonds": ["O–O at 1.506 Å"], "its_anions": [{"atom": "O", "its_metals_(and_how_many_O_each_has)": "Ga at 1.88 Å (4 O), Zn at 2.07 Å (4 O)", "Bader_charge_e": -0.74}, {"atom": "O", "its_metals_(and_how_many_O_each_has)": "Zn at 2.00 Å (4 O), Zn at 2.22 Å (5 O)", "Bader_charge_e": -0.68}], "from_the_chosen_site_Å": 0.61, "film's_change": {"furthest_move": "O by 0.63 Å", "move_over_0.5_Å": "1 O and 2 Zn", "bonds_broken": "1 Ga–O and 1 Zn–O", "bonds_made": "1 Zn–O"}, "atoms_within_3.5_Å_xyz": "O -0.65 0.07 -0.37; O 0.65 -0.07 0.37; Ga 0.03 -0.69 -1.94; Zn 0.44 -1.92 1.09; Zn -2.37 0.30 0.77; Zn 2.15 1.15 -0.73; O 1.66 0.11 -2.38; O 0.12 2.27 1.97; O 0.90 -2.31 -1.77; O -0.82 -3.26 0.10; Ga 1.84 1.69 2.32", "its_own_atoms'_wavenumbers_cm⁻¹": [842, 555, 393, 270, 217, 191], "formation_energy_eV": {"r²SCAN": 0.93, "HSE06": 1.17, "DD-PBE0": 1.17, "HISS": 1.17, "HSE06, relaxed": 1.16}, "to_add_for_a_free_energy_eV": {"against": "0.2 bar of O₂"}}, {"charge": "−1", "starting_structures": "17, of which 6 spread the hole over many atoms and 8 trapped their charge on other atoms", "its_anions": [{"atom": "O", "its_metals_(and_how_many_O_each_has)": "Ga at 1.95 Å (5 O), Ga at 2.04 Å (5 O), Zn at 2.12 Å (5 O)", "Bader_charge_e": -0.93, "spin": 0.61}], "atoms_with_at_least_0.1_of_the_hole's_spin": [{"atom": "O", "its_metals_(and_how_many_O_each_has)": "Ga at 1.95 Å (5 O), Ga at 2.04 Å (5 O), Zn at 2.12 Å (5 O)", "Bader_charge_e": -0.93, "spin": 0.61, "is_the_defect's_own_atom": true}, {"atom": "O", "its_metals_(and_how_many_O_each_has)": "Ga at 1.96 Å (5 O), Ga at 2.08 Å (5 O), In at 2.30 Å (6 O), In at 2.33 Å (5 O)", "Bader_charge_e": -1.17, "spin": 0.27, "from_the_first_Å": 2.24, "is_the_defect's_own_atom": false}], "from_the_chosen_site_Å": 4.67, "film's_change": {"furthest_move": "O by 1.17 Å", "move_over_0.5_Å": "5 O, 3 Zn and 1 In", "bonds_broken": "1 In–O, 1 Ga–O and 2 Zn–O", "bonds_made": "2 In–O, 2 Ga–O and 4 Zn–O"}, "atoms_within_3.5_Å_xyz": "O 0.00 0.00 0.00; Ga 1.04 0.30 -1.62; Ga -1.55 1.32 -0.13; Zn 0.02 -1.90 0.94; O -0.99 0.68 -1.89; O -1.31 1.72 1.64; O 1.80 -1.40 -1.75; O 0.00 -0.87 2.78; O 2.53 1.28 -1.00; O 1.72 2.02 1.61; O -1.25 -2.84 -0.16; O -3.17 0.37 -0.24; O 1.98 -2.18 1.28; In 0.31 1.27 2.96", "formation_energy_eV": {"r²SCAN": 0.05, "HSE06": 0.31, "DD-PBE0": -0.07, "HISS": 0.02, "HSE06, relaxed": 0.26}, "of_which_the_images'_correction_in_r²SCAN_eV": 0.08, "the_hole_as_it_relaxed_in_HSE06_directly,_with_that_method's_lengths_and_spins": {"its_anions": [{"atom": "O", "its_metals_(and_how_many_O_each_has)": "Ga at 1.96 Å (5 O), Ga at 2.10 Å (5 O), Zn at 2.21 Å (5 O)", "spin": 0.72}], "atoms_with_at_least_0.1_of_the_hole's_spin": [{"atom": "O", "its_metals_(and_how_many_O_each_has)": "Ga at 1.96 Å (5 O), Ga at 2.10 Å (5 O), Zn at 2.21 Å (5 O)", "spin": 0.72, "is_the_defect's_own_atom": true}, {"atom": "O", "its_metals_(and_how_many_O_each_has)": "Ga at 1.93 Å (5 O), Ga at 2.10 Å (5 O), In at 2.30 Å (5 O), In at 2.31 Å (6 O)", "spin": 0.21, "from_the_first_Å": 2.24, "is_the_defect's_own_atom": false}], "from_the_chosen_site_Å": 4.63, "from_the_other_charges'_forms_Å": {"0": 4.4, "−2": 0.3}, "film's_change": {"furthest_move": "O by 1.19 Å", "move_over_0.5_Å": "4 O, 3 Zn and 2 In", "bonds_broken": "1 In–O, 1 Ga–O and 2 Zn–O", "bonds_made": "2 In–O, 2 Ga–O and 4 Zn–O"}, "formation_energy_eV": {"HSE06, relaxed": 0.26}}}, {"charge": "−2", "starting_structures": "48", "it_is": "an oxide ion", "its_anions": [{"atom": "O", "its_metals_(and_how_many_O_each_has)": "Ga at 1.86 Å (4 O), Ga at 1.95 Å (5 O), Zn at 2.00 Å (4 O)", "Bader_charge_e": -1.32}], "from_the_chosen_site_Å": 4.88, "film's_change": {"furthest_move": "O by 1.17 Å", "move_over_0.5_Å": "6 O, 3 Zn, 2 In and 1 Ga", "bonds_broken": "1 In–O, 2 Ga–O and 3 Zn–O", "bonds_made": "2 In–O, 3 Ga–O and 4 Zn–O"}, "atoms_within_3.5_Å_xyz": "O 0.00 0.00 0.00; Ga 0.87 0.17 -1.63; Ga -1.51 1.17 -0.39; Zn 0.01 -1.89 0.66; O -0.91 0.68 -2.26; O -1.49 1.67 1.40; O -0.02 -1.00 2.58; In 0.23 1.15 2.53; O 1.70 2.05 1.34; O 1.70 -1.47 -1.98; O 2.41 1.19 -1.35; O 1.98 -2.24 1.00; O -1.26 -2.89 -0.42; O -3.16 0.29 -0.57", "its_own_atoms'_wavenumbers_cm⁻¹": [598, 504, 314], "formation_energy_eV": {"r²SCAN": -1.09, "HSE06": -1.17, "DD-PBE0": -1.97, "HISS": -1.93, "HSE06, relaxed": -1.24}, "of_which_the_images'_correction_in_r²SCAN_eV": 0.37, "to_add_for_a_free_energy_eV": {"against": "0.2 bar of O₂"}}], "between_the_charges'_forms_in_r²SCAN_Å": {"0 and −1": 4.5, "0 and −2": 4.7, "−1 and −2": 0.3}, "levels_from_the_conduction_edge_eV": {"(0/−2)": {"r²SCAN": -1.01, "HSE06": -1.17, "DD-PBE0": -1.57, "HISS": -1.55, "HSE06, relaxed": -1.2}, "(0/−1)": {"r²SCAN": -0.88, "HSE06": -0.86, "DD-PBE0": -1.24, "HISS": -1.15, "HSE06, relaxed": -0.9}, "(−1/−2)": {"r²SCAN": -1.14, "HSE06": -1.49, "DD-PBE0": -1.9, "HISS": -1.95, "HSE06, relaxed": -1.5}}, "those_levels_over_the_valence_edge_eV": {"(0/−2)": {"r²SCAN": 0.43, "HSE06": 1.41, "DD-PBE0": 1.96, "HISS": 1.94, "HSE06, relaxed": 1.44}, "(0/−1)": {"r²SCAN": 0.56, "HSE06": 1.72, "DD-PBE0": 2.29, "HISS": 2.34, "HSE06, relaxed": 1.74}, "(−1/−2)": {"r²SCAN": 0.29, "HSE06": 1.09, "DD-PBE0": 1.63, "HISS": 1.54, "HSE06, relaxed": 1.14}}, "correlation_energy_U,_the_second_electron's_level_less_the_first's_eV": {"r²SCAN": -0.26, "HSE06": -0.63, "DD-PBE0": -0.66, "HISS": -0.8, "HSE06, relaxed": -0.6}, "stablest_of_these_charges_at_the_conduction_edge,_before_any_hop": {"r²SCAN": "−2", "HSE06": "−2", "DD-PBE0": "−2", "HISS": "−2", "HSE06, relaxed": "−2"}, "those_methods_agree_on_it": true, "notes": ["At charge −2, this is the form into which it settled while its hops were searched, 0.26 eV under the first search's lowest in r²SCAN.", "At charge −1, the film doesn't go back once the defect is undone, but in r²SCAN stays 0.07 eV over where it began.", "At charge −2, the film doesn't go back once the defect is undone, but in r²SCAN stays 0.07 eV over where it began.", "At charge −1, r²SCAN's search also reached a form that is 0.22 eV lower, but isn't counted, as it traps its charge on other atoms."], "note_on_the_runs": "A run of rough relaxations has up to four, with the time of all and the steps of the longest.", "run_times": ["rough r²SCAN relaxations of a search, in our DFT code, 53 runs (168 to 169 atoms): 65 to 1,066 s each on 4 vCPUs (AMD EPYC, Intel Xeon).", "relaxations with a learned potential, and not DFT, 2 runs (169 atoms): 8 to 9 s each on one shared H100.", "r²SCAN relaxation and single point, in our DFT code, 11 runs (168 to 169 atoms): 148 to 551 s each on 8 vCPUs (AMD EPYC, Intel Xeon).", "single points in HSE06, DD-PBE0, HISS, with the search for lower states, in our DFT code, 6 runs (168 to 169 atoms): 45 to 105 s each on one H100.", "HSE06 relaxation and single point, in our DFT code, 7 runs (169 atoms): 23 to 72 s each on one H100.", "r²SCAN force constants by finite differences, in our DFT code, 4 runs (168 to 169 atoms): 205 to 868 s each on 8 vCPUs (AMD EPYC, Intel Xeon).", "the molecule O₂ in each method, in our DFT code (2 atoms): 231 s on 8 vCPUs (AMD EPYC).", "HSE06 relaxation and single point, in our DFT code (168 atoms): 28 s on one H200.", "single points in r²SCAN, HSE06, DD-PBE0, HISS, with the search for lower states, in our DFT code (168 atoms): 114 s on one H200.", "single points in HSE06, with the search for lower states, in our DFT code (168 atoms): 34 s on one H200."]}